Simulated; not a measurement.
{"formula": "Ba4Nb25O40", "space_group": "P2/m", "property": "magnetic ground state among collinear orders", "method": {"name": "r²SCAN", "program": "dft", "known_error": "On oxides and halides that come out as metals without a U in our tests, it told rightly whether a magnet has a net moment or is an antiferromagnet in 25 of 44, and gave moments to 32 of 38 that have no magnetic order. Its competing phases and elements may have used any of our builds. Put on one zero, their energies agreed within 0.13 meV per atom in nine of ten, but about one magnetic run in fifty ended in another state."}, "values": {"magnetic_order": "none", "kind_of_order_is_decided_in_this_method": true, "net_moment_μB_per_formula_unit": 0.0}, "structure": {"cell": {"a": 6.617, "b": 4.105, "c": 33.146, "beta": 89.99}, "sites": [["Ba", "2m", 0.4978, 0, 0.301], ["Ba", "2m", 0.4997, 0, 0.1002], ["Nb", "1a", 0, 0, 0], ["Nb", "2m", 0.0001, 0, 0.7998], ["Nb", "2m", 0.0042, 0, 0.5995], ["Nb", "2n", 0.0988, 0.5, 0.1425], ["Nb", "2n", 0.0991, 0.5, 0.7418], ["Nb", "2n", 0.0993, 0.5, 0.9422], ["Nb", "2n", 0.102, 0.5, 0.3433], ["Nb", "2n", 0.1232, 0.5, 0.54], ["Nb", "2n", 0.2878, 0.5, 0.0199], ["Nb", "2n", 0.2881, 0.5, 0.2203], ["Nb", "2n", 0.2885, 0.5, 0.8196], ["Nb", "2n", 0.2917, 0.5, 0.6205], ["Nb", "2n", 0.2918, 0.5, 0.424], ["O", "2m", 0.1153, 0, 0.5408], ["O", "2m", 0.1134, 0, 0.141], ["O", "2m", 0.113, 0, 0.3414], ["O", "2m", 0.1136, 0, 0.7408], ["O", "2m", 0.1137, 0, 0.9409], ["O", "2m", 0.2916, 0, 0.4219], ["O", "2m", 0.2973, 0, 0.6237], ["O", "2m", 0.2958, 0, 0.0227], ["O", "2m", 0.2956, 0, 0.2228], ["O", "2m", 0.296, 0, 0.8225], ["O", "2n", 0.1863, 0.5, 0.479], ["O", "2n", 0.1963, 0.5, 0.6805], ["O", "2n", 0.1983, 0.5, 0.0803], ["O", "2n", 0.1987, 0.5, 0.8801], ["O", "2n", 0.1985, 0.5, 0.2805], ["O", "2n", 0.3979, 0.5, 0.3609], ["O", "2n", 0.4006, 0.5, 0.1606], ["O", "2n", 0.4036, 0.5, 0.5622], ["O", "2n", 0.4006, 0.5, 0.7602], ["O", "2n", 0.401, 0.5, 0.9604]], "relaxed_in": "r²SCAN", "starting_structure": "a calculated one from the Materials Project"}, "ground_state": {"method": "r²SCAN", "program": "dft", "energy_above_hull_meV_per_atom": 24}, "notes_on_the_results": {"notes": ["No lower state came from starting with parallel or opposed spins."]}}